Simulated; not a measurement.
{"formula": "RuPd2Pt9", "space_group": "P4/mmm", "property": "relaxed structure and formation energy", "method": {"name": "r²SCAN", "program": "dft", "known_error": "On alloys and other crystals with few anions or none in our tests, it missed measured formation enthalpies by 0.05 eV per atom and volumes by 1.5% on average. Its competing phases and elements may have used any of our builds. Put on one zero, their energies agreed within 0.13 meV per atom in nine of ten, but about one magnetic run in fifty ended in another state."}, "notes": ["A learned potential took the relaxation's first steps, and DFT finished it. No distortion of lower symmetry was looked for, except any that an order of spins or orbitals brings, so the crystal may be unstable against one.", "The values with spin–orbit coupling rest on a further run, with no atom moved and the spins started along c. All the others leave it out.", "The hull is built from a list of measured and predicted phases of these elements, in the same method. Most of those were relaxed by a learned potential and then loosely by DFT, which in a few left the potential's cell as it was.", "In our tests the cohesive energies of 22 transition metals missed by 0.4 eV per atom on average, and a compound carries its elements' errors in proportion.", "The states at the Fermi level are averaged over about 0.1 eV.", "A label such as Pt1 counts that element's sites, in the structure's order.", "The formation energy is relative to hcp Ru, fcc Pd (ferromagnetic in r²SCAN, unlike the real metal; the moments lower that metal by about 10 meV per Pd atom) and fcc Pt.", "Our list of phases has no other structure of this formula, so none was compared.", "The magnetic orders were compared without spin–orbit coupling, which is strong on Ru, and can change which is lowest.", "r²SCAN can give a metal moments that are too large, or that the real one lacks, and can choose the wrong order."], "values": {"formation_energy_eV_per_atom": -0.018, "energy_above_hull_meV_per_atom": 9, "cohesive_energy_eV_per_atom": 5.49, "band_gap_eV": 0.0, "states_at_fermi_level_per_eV_per_atom": 1.45, "unenhanced_sommerfeld_coefficient_mJ_per_K2_per_mol_of_atoms": 3.42, "density_g_per_cm3": 18.95, "volume_Å3_per_atom": 15.11, "magnetic_order": "antiferromagnetic", "kind_of_order_is_decided_in_this_method": true, "net_moment_μB_per_formula_unit": 0.0, "formation_energy_with_spin_orbit_eV_per_atom": -0.017, "band_gap_with_spin_orbit_eV": 0.0, "states_at_fermi_level_with_spin_orbit_per_eV_per_atom": 1.42, "dimensions_of_bonding": 3, "is_polar": false, "nearest_neighbours_Å": {"Pt–Pt": 2.75, "Ru–Pt": 2.75, "Pd–Pt": 2.77}, "neighbours": {"Ru": "12 Pt (8 at 2.75 and 4 at 2.77 Å) [cuboctahedron]", "Pd": "12 Pt (4 at 2.77, 4 at 2.78 and 4 at 2.79 Å) [cuboctahedron]", "Pt1": "8 Pt at 2.75 Å and 4 Ru at 2.77 Å [cuboctahedron]", "Pt2": "8 Pt (4 at 2.77 and 4 at 2.78 Å) and 4 Pd at 2.79 Å [cuboctahedron]", "Pt3": "4 Pd at 2.77 Å and 8 Pt (4 at 2.78 and 4 at 2.80 Å) [cuboctahedron]", "Pt4": "2 Ru at 2.75 Å, 8 Pt (2 at 2.75, 4 at 2.77 and 2 at 2.80 Å) and 2 Pd at 2.78 Å [cuboctahedron]"}, "shortest_distances_of_other_pairs_Å": {"Ru–Pd": 3.9, "Ru–Ru": 3.92, "Pd–Pd": 3.92}, "lowest_mixture_of_other_formulas": [{"formula": "PdPt3", "space_group": "Cmmm", "share_of_atoms": 0.667, "formation_energy_eV_per_atom": -0.03, "structure_is_from": "Alexandria"}, {"formula": "RuPt", "space_group": "P4/nmm", "share_of_atoms": 0.167, "formation_energy_eV_per_atom": -0.037, "structure_is_from": "Alexandria"}, {"formula": "Pt", "share_of_atoms": 0.167}], "energy_above_that_mixture_meV_per_atom": 9}, "structure": {"cell": {"a": 3.923, "c": 11.784}, "sites": [["Ru", "1a", 0, 0, 0], ["Pd", "2g", 0, 0, 0.3313], ["Pt", "1c", 0.5, 0.5, 0], ["Pt", "2e", 0, 0.5, 0.5], ["Pt", "2h", 0.5, 0.5, 0.333], ["Pt", "4i", 0, 0.5, 0.1636]], "relaxed_in": "r²SCAN", "before_relaxation": {"source": "a calculated one from the Alexandria database", "space_group": "P4/mmm", "cell": {"a": 3.95, "c": 11.869}, "sites": [["Ru", "1a", 0, 0, 0], ["Pd", "2g", 0, 0, 0.3301], ["Pt", "1c", 0.5, 0.5, 0], ["Pt", "2e", 0, 0.5, 0.5], ["Pt", "2h", 0.5, 0.5, 0.333], ["Pt", "4i", 0, 0.5, 0.1625]]}}, "run_times": {"relaxation_and_ground_state": ["The learned potential PET-MAD, first guess at the structure, which DFT may not use (12 atoms): 11 s on 4 vCPUs (Intel Xeon).", "r²SCAN single point, 4 runs (12 atoms): from 17 s (256 k-points, light settings) to 41 s (256 k-points, spin-polarised, light settings) on 4 vCPUs, summing to 2.0 min.", "r²SCAN single point, 8 runs (spin-polarised): from 17 s (24 atoms, 128 k-points, light settings) to 71 s (24 atoms, 270 k-points) on 16 vCPUs (AMD EPYC), summing to 3.7 min.", "r²SCAN relaxation, 3 runs (spin-polarised): from 17 s (12 atoms, 196 k-points, 5 steps) to 42 s (24 atoms, 120 k-points, 4 steps) on 16 vCPUs (AMD EPYC), summing to 93 s.", "r²SCAN single point with band energies (24 atoms, 270 k-points, bands at 120 k-points, spin-polarised): 2.2 min on 16 vCPUs (AMD EPYC).", "r²SCAN single point with density of states (24 atoms, 48 k-points, 384-point k-mesh for the density of states, spin-polarised): 39 s on 16 vCPUs (AMD EPYC).", "r²SCAN+SOC single point with density of states (24 atoms, 48 k-points, 384-point k-mesh for the density of states): 2.9 min on 16 vCPUs (AMD EPYC).", "Together these used 3.1 vCPU-hours."]}}